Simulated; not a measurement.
{"formula": "MgGaF5", "space_group": "C222_1", "property": "point defect", "of": {"defect": "Si on Ga's site"}, "method": {"name": "r²SCAN supercell at one k-point, searched from several starting structures in PBEsol, relaxed in VASP, given its energies by single points in our DFT code, corrected for its size, and set against HSE06's band edges", "program": "VASP 6.6.1 for the supercells' structures, with our DFT code for their energies, our DFT code for the band edges and the permittivity, and pydefect 0.10.1 for the correction", "known_error": "Twenty donors' levels were 0.15 eV from measured ones on average, but the seven deeper than 0.1 eV were 0.4 off and the worst 1.4; formation energies were 0.5 eV off for Schottky and Frenkel pairs, nearly all in halides, and a like calculation of neutral oxygen vacancies was 0.8 eV off. All those tests but the oxygen vacancies' had VASP's energies for the supercells, and not our DFT code's. The cells weren't relaxed again in our DFT code, which would usually change the energies only slightly. A capture's relaxation and emission peak are more sensitive to that."}, "notes": ["Charges from +1 to −1 were calculated, in a supercell of 84 atoms whose images lie 10.0 Å apart. There, at one mean-value k-point, away from Γ, VASP relaxed eleven defect structures with PBEsol, and then, with r²SCAN, the best at each charge that the defect held. A relaxation stops, often at its first step in the second functional, once it is predicted to gain under 4 meV more in the first or 8 meV in the second, and that gain is counted. One that runs out of steps may have up to 50 meV left. The size correction (after Kumagai and Oba) uses a static permittivity of 5.5 to 6.5 by axis.", "The remaining notes are on the crystal's structure and ground state.", "The gap of a halide in r²SCAN is typically 25 to 35% too narrow, by our tests."], "caution": "Some of these results are doubtful; see the notes after them.", "structure": {"cell": {"a": 4.744, "b": 14.141, "c": 4.575}, "sites": [["Mg", "4b", 0, 0.1887, 0.25], ["Ga", "4b", 0, 0.4083, 0.25], ["F", "4a", 0.6626, 0, 0], ["F", "8c", 0.1716, 0.3026, 0.0338], ["F", "8c", 0.1953, 0.1018, 0.9973]], "relaxed_in": "r²SCAN", "starting_structure": "a calculated one, made by putting other elements into a structure from the Materials Project or the Crystallography Open Database and relaxing it with the learned potential PET-OMat"}, "values": {"host_band_gap_eV": 8.34, "stable_charges": [1, 0], "further_charges_may_be_stable": true, "transition_levels": [{"charges": "+1/0", "above_valence_band_eV": 6.6, "below_conduction_band_eV": 1.74, "kind": "electron localised at the defect"}], "formation_energy_with_fermi_level_at_valence_band_top_eV": {"+1": -4.76, "0": 1.84}, "formation_energy_with_fermi_level_in_mid_gap_eV": -0.59, "growth_for_these_energies": {"favours_the_defect": "most", "chemical_potentials_from_elements_at_0_K_eV": {"Si": -1.9, "Ga": 0.0}, "in_equilibrium_with": ["the phases into which the crystal would decompose, in its place", "elemental Ga", "solid GaF₃ from the Materials Project", "solid MgF₂ from the Materials Project", "solid MgSiF₆ (structure by analogy)"]}, "unpaired_electrons": {"+1": 0, "0": 1}, "capture_of_a_carrier": {"charge_before": 0, "captures": "hole", "zero_phonon_line_eV": 6.6, "relaxation_energy_eV": 2.27, "mean_phonon_energy_meV": 58, "huang_rhys_factor": 39.0, "classical_barrier_to_nonradiative_capture_eV": 2.06, "emission_peak_if_radiative_eV": 4.33, "emission_width_at_300_K_eV": 0.95}}, "ground_state": {"method": "r²SCAN", "program": "our DFT code", "energy_above_hull_meV_per_atom": 17, "magnetic_order": "none"}, "notes_on_the_results": {"notes": ["Aligned by the mean electrostatic potential, HSE06's valence-band top lies 1.14 eV below r²SCAN's, and its conduction-band bottom 0.41 eV above r²SCAN's, whose gap is 6.79 eV with the supercell's settings. Unless it is said below, a deep level stays put while those edges move, so its depth changes by that edge's shift.", "The formation energies and levels are from single points in our DFT code with r²SCAN, at the same k-point, on the structures that VASP relaxed: the perfect cell's and the defect's at charges of +1 and −1, and also as the trapped electron distorts it. The elements' energies are our DFT code's too, as the chemical potentials are. The structures, the spins, the orbitals that decide which states count and the relaxation that follows a capture are VASP's. So are r²SCAN's own gap and band edges above, and the energy by which the perfect crystal traps a carrier, which therefore compares only roughly with the energies here.", "At the level (+1/0) the electron is localised on a single Ga (one with 6 F neighbours). Its energy is taken from the orbital that it fills, in the distorted cell with that orbital empty, since r²SCAN would spread it out, and moves with the conduction-band bottom from r²SCAN to HSE06. It isn't known whether the defect can turn negative, since no starting structure put a second electron into the first one's distortion.", "At a charge of +1, it has 6 F at 1.68 to 1.77 Å, where Ga had 6 F at 1.84 to 1.97 Å. At a charge of 0 the defect has the localised electron. 57% of its orbital is on one Ga, with 30% in all on four F nearby. The Ga's 6 bonds to F, of 1.84 to 2.05 Å, lengthen by between 0.14 and 0.32 Å.", "These energies put the crystal 17 meV per atom above its competing phases of other formulas, which is within the functional's error, so it is taken as level with them, which narrows the chemical potentials' range or fixes them.", "At a charge of 0 the defect can capture a hole from the valence-band top, which frees 6.60 eV. The atoms then move, by 3.1 amu^½ Å in mass-weighted distance, and give 2.27 eV to phonons, so the emission peaks at 4.33 eV. Of that relaxation, 0.52 eV is the correction for the cell's size, mostly for the ions' polarisation beyond it. The motion and its forces are only those within the cell. By the forces that set off that motion, the phonons' mean energy is 58 meV, and so the Huang–Rhys factor is 39. That makes the band 0.86 eV wide at half its height in the cold, and 0.95 eV at 300 K. The two states' parabolas cross 2.1 eV up, which is the classical barrier to capture without light. Any error in HSE06's gap passes into these energies. Stiff modes rule the phonons' mean energy, so the Huang–Rhys factor is a lower bound. The hole is taken from its band's edge, though by this method it first traps itself in this crystal, by 1.87 eV, which would lower the zero-phonon line by as much. In our tests in GaN, this method's emission peaks were 0.15 to 0.9 eV too low.", "By this method an electron also traps itself in the perfect crystal, by 0.63 eV, so no more than the rest of its depth binds it to the defect.", "With the Fermi level at the valence-band top, the formation energy is 12.01 eV at a charge of −1. By these runs that charge is never stable, and in a larger cell the defect may not keep it.", "F₂ is taken as no richer than at 1000 K and 1 bar, and all else is at 0 K. With the Fermi level less than 4.76 eV above the valence-band top its energy is below zero, so it would form until it had pushed the Fermi level back.", "Only the nearest neighbours are listed, so longer bonds may be left out. HSE06 often makes so wide a gap too narrow, by a few tenths of an eV or, in the widest, by over 2 eV, so levels may lie further from one edge or both than is given, and one just inside the true gap may be missed. The edges' error also passes into the formation energies of charged states, and of those with a shallow or localised carrier."]}, "run_times": {"this_property": ["Our DFT code, r²SCAN single point (14 atoms, 75 k-points): 11 s on 4 vCPUs (Intel Xeon).", "Our DFT code, HSE06 single point (14 atoms, 36 k-points): 16 s on 16 vCPUs (AMD EPYC).", "Our DFT code, r²SCAN single point with band energies (14 atoms, 144 k-points, bands at 4 k-points): 12 s on 4 vCPUs (AMD EPYC).", "Our DFT code, r²SCAN DFPT Γ-point phonons, permittivity and Born charges with their ground state (14 atoms, 75 k-points, further k-points of its own for the field's response): 27 s on 16 vCPUs (AMD EPYC).", "pydefect, finite-size charge corrections, 15 runs: 2 to 3 s each on 4 vCPUs (AMD EPYC), summing to 38 s.", "Our DFT code, r²SCAN single point, 4 runs (84 atoms, 1 k-point): from 17 s to 45 s (both of those: charged cell) on 4 vCPUs (Intel Xeon), summing to 1.7 min.", "Our DFT code, r²SCAN single point with band energies (14 atoms, 144 k-points, bands at 16 k-points): 15 s on 4 vCPUs (Intel Xeon).", "Its runs, timed or not, include those on the perfect crystal, and any on an element, but not those behind its hull of competing phases."]}}